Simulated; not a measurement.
{"formula": "La3RuCu", "space_group": "C2/m", "property": "optical response and colour of a metal", "method": {"name": "r²SCAN", "program": "dft", "known_error": "In our tests on 21 metals, its reflectance near 633 nm missed the measured one by 4 percentage points in the median, but by 19 to 28 in copper, TiN and AuAl₂, and in an earlier test by 38 in VN."}, "notes": ["The spectrum is that of independent particles, without local fields or spin–orbit coupling. The free electrons' damping isn't calculated, but taken as 0.1 eV. The transitions between bands are smeared by 0.1 eV, and their lifetimes, which would smooth peaks and dips, are left out.", "A reflectance is a flat surface's at normal incidence, and the colour is that of its mirror reflection in daylight. They and ε are means over polarisations. The film is free-standing and has that mean ε, and the sunlight is AM1.5G. The sphere is far smaller than the wavelength, and a value for a range is a mean over photon energy.", "r²SCAN puts the filled d bands of Cu too high, so any transitions from them begin too low, in a true metal by some tenths of an eV. r²SCAN misplaces the f levels of La, so the transitions from or to them are unreliable.", "The lowest plasmon is taken as the first energy at which ε₁ rises through zero with an ε₂ under 2, or under 5 if that zero is sharp. The strongest peak of energy loss can lie far higher. Over 8 eV ε₁ often grazes zero, so the plasmon can be many eV wide, and another zero could have counted. Its energy hasn't been tested against measurement."], "values": {"unscreened_plasma_energy_of_free_electrons_eV": 2.36, "least_unscreened_plasma_energy_over_polarisations_eV": 2.12, "polarisation_of_plasmon_and_onset": "in the direction in which the crystal conducts best", "lowest_plasmon_eV": 10.54, "interband_onset_eV": null, "reflectance_percent": {"450 nm": 57, "550 nm": 59, "633 nm": 58, "650 nm": 58}, "permittivity_at_633_nm": {"ε1": -1.1, "ε2": 24}, "interband_ε2": {"0.5 eV": 71, "0.75 eV": 51, "1 eV": 42, "1.25 eV": 38, "1.5 eV": 31, "2 eV": 24, "3 eV": 14, "5 eV": 6.6}, "plasmonic_quality_−ε1/ε2_at_633_nm": 0.04, "colour_CIELAB": {"L*": 81, "a*": -1, "b*": 2, "C*": 2}, "sunlight_absorbed_by_an_opaque_piece_percent": 39, "daylight_through_a_10_nm_film_percent": 19, "width_of_hyperbolic_range_eV": 0.0, "absorption_of_a_small_sphere_in_water_um2_per_um3": {"400 to 700 nm": 14, "700 to 1350 nm": 4.4}, "mean_interband_ε2_from_800_to_2500_nm": 44}, "structure": {"cell": {"a": 10.761, "b": 6.608, "c": 8.533, "beta": 117.81}, "sites": [["La", "4i", 0.0432, 0, 0.2811], ["La", "4i", 0.3034, 0, 0.1336], ["La", "4i", 0.3218, 0, 0.7074], ["Ru", "4g", 0, 0.2577, 0], ["Cu", "4h", 0, 0.319, 0.5]], "relaxed_in": "r²SCAN", "starting_structure": "a calculated one from the Alexandria database"}, "ground_state": {"method": "r²SCAN", "program": "dft", "energy_above_hull_meV_per_atom": 70, "magnetic_order": "none"}, "notes_on_the_results": {"notes": ["The free electrons' plasma energy is 2.36 eV (2.6 along b, 2.4 at 24° from c and 2.1 at 52° from a). The plasmon is given for light polarised in the direction in which the crystal conducts best. That polarisation's ε₁ first rises through zero at 0.52 eV, but with an ε₂ of 79 that is too damped to count as a plasmon. The lowest zero that is sharp, or has little loss, is the plasmon at 10.54 eV.", "For light polarised in the direction in which the crystal conducts best, the ε₂ of the transitions between bands is already over 1 at 0.3 eV, the lowest energy that is looked at, so no onset is given. A clear window, in which it stays under 1 just above the plasmon, is looked for only where the plasmon lies under 5 eV.", "At 633 nm, by axis, ε is −7.9 + 24i along b, −0.51 + 22i at 29° from c and 5.2 + 27i at 57° from a. Depending on the polarisation, the reflectance runs from 56 to 63%, a contrast of 8 points by the unrounded values.", "The absorption of a small sphere of it in water has no strong, clear peak between 0.5 and 5 eV, but rises to 83 μm² per μm³ by 5 eV. The sphere's plasmon needs ε₁ near −3.5 and a small ε₂.", "From 1.14 eV to 2.19 eV, ε₁ is negative for one polarisation and positive for another, and that is the widest of several such stretches. But to count as hyperbolic it has to be larger in size than ε₂ in both, and no such range is 0.05 eV wide. Within that stretch it comes nearest at 1.48 eV, where ε is −7.0 + 29i along c and 6.6 + 28i perpendicular to the bc plane."]}, "run_times": {"this_property": ["r²SCAN single point with independent-particle optics (10 atoms, 240 k-points, 225 bands, k·p interpolation between the k-points): 1.7 min on 16 vCPUs (Intel Xeon)."]}}